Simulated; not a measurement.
{"formula": "Li5Ni3Co2O10", "space_group": "P-1", "property": "Bader charges", "method": {"name": "r²SCAN+U (U = 2.4 eV on Ni and 2.3 eV on Co), with Bader's analysis of the density", "program": "our DFT code", "known_error": "In our tests on over 100 crystals, our DFT code's and VASP's mean charges of an element differed by 0.01 e in the median, and by about 0.3 e at most, in perchlorates, where our DFT code's match a calculation with all the electrons."}, "notes": ["Sites are numbered by element in the order of the structure's list, and are given only where an element's atoms differ by 0.05 e or more.", "A Bader charge is not an oxidation state: in a salt it's usually smaller, and in an alloy it also counts how the atoms share the space.", "Our own script averages the atoms' charges, and gives any maximum of the density on a bond between two like atoms of a non-metal or metalloid to those atoms.", "The remaining notes are on the crystal's structure and ground state.", "In our tests on oxides, the gap in r²SCAN with a U missed measured ones by 0.5 eV on average, and was about as often too wide as too narrow.", "r²SCAN+U can choose the wrong magnetic order, or give one to a crystal that really has none."], "caution": "The crystal's structure or ground state is in some doubt; see the notes after the results.", "values": {"mean_charges_e": {"Li": 0.9, "Ni": 1.35, "Co": 1.65, "O": -1.19}, "charges_of_unlike_sites_e": {"Ni1": 1.41, "Ni2": 1.32, "O1": -1.23, "O2": -1.17, "O3": -1.18, "O4": -1.14, "O5": -1.22}, "mean_basin_volumes_Å3": {"Li": 2.8, "Ni": 8.0, "Co": 6.6, "O": 11.5}}, "structure": {"cell": {"a": 4.974, "b": 4.981, "c": 7.533, "alpha": 109.06, "beta": 101.3, "gamma": 100.72}, "sites": [["Li", "1a", 0, 0, 0], ["Li", "2i", 0.1135, 0.2137, 0.7151], ["Li", "2i", 0.2892, 0.5958, 0.0948], ["Ni", "1f", 0.5, 0, 0.5], ["Ni", "2i", 0.1939, 0.3941, 0.3966], ["Co", "2i", 0.3999, 0.8077, 0.8062], ["O", "2i", 0.0752, 0.6167, 0.8426], ["O", "2i", 0.1763, 0.8098, 0.566], ["O", "2i", 0.284, 0.0098, 0.2621], ["O", "2i", 0.3696, 0.1727, 0.9551], ["O", "2i", 0.4489, 0.4317, 0.6578]], "relaxed_in": "r²SCAN+U (U = 2.4 eV on Ni and 2.3 eV on Co)", "starting_structure": "a calculated one from the Materials Project"}, "ground_state": {"method": "r²SCAN+U", "program": "our DFT code", "energy_above_hull_meV_per_atom": 43, "magnetic_order": "antiferromagnetic"}, "notes_on_the_results": {"notes": ["The remaining notes are on the crystal's structure and ground state.", "The crystal's relaxation began in space group P1 with 20 atoms in the primitive cell, and ended within 0.03 Å of the higher symmetry of space group P-1.", "Another structure of this formula, one from the Materials Project in space group P2/m, lies 32 meV per atom below the crystal."]}, "run_times": {"this_property": ["Our DFT code, r²SCAN+U single point with Bader charges (40 atoms, 140 k-points, spin-polarised): 2.6 min on 16 vCPUs (Intel Xeon)."]}}